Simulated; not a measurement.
{"fragment": "Si", "formula": "Si", "covered_by": "C*, 6 in the cell, or 6.2 a nm²", "face": "CsCl-type RuSi(110)", "about": "Part of a network of reactions for the thermal atomic layer deposition of RuSi on itself. The slab was cut from the crystal at rev-vdW-DF2's lattice (a = 2.931 Å), and is 6.3 Å thick, with its lowest 50% of atoms held and Ru and Si outermost. In rev-vdW-DF2 it had the lowest surface energy of 8 endings of 5 low-index faces that aren't polar, each in its smallest cell, at chemical potentials midway between those of the film's equilibria with its two neighbouring solids. In rev-vdW-DF2's tests of this slab with Cl, CO and an adatom, a finer k-mesh than the energies' moved an energy of adsorption by up to 0.03 eV (1.5%), a wider cell (where the site was the same) by 0.02 eV (1.1%), and more held layers by 0.04 eV (2.2%), where the percentages are of those energies' mean size. The film is taken to be this form of the crystal, though it may grow in another, or be amorphous.", "method": "Plane-wave PAW DFT in our DFT code. rev-vdW-DF2 made the structures and vibrations, from starts that learned potentials proposed, and r²SCAN+rVV10, optB88-vdW and RPBE are single points on those structures. optB88-vdW is close kin to rev-vdW-DF2, so their agreement shows little. RPBE has no dispersion, so it binds large fragments too weakly, to the slab and to each other. A star marks what is adsorbed. Energies are electronic, with no zero-point energy unless they say so. PET-MAD ran with D3 dispersion. The slab is Ru32Si32, with its lowest 32 atoms held, in a cell of 0.97 nm² by 22.5 Å, with a dipole correction. Its k-mesh is 2×2 shifted for structures and 3×3 for energies, which are extrapolated from a Gaussian smearing of 0.2 eV. Each energy had a search for lower electronic states. rev-vdW-DF2's also tested for a magnet, and the other methods have spin only where it found one. In a bond or a structure the slab's atoms are marked (s) and the layer's (l), and z is from the slab's highest atom under the layer alone. Atoms count as bonded within 1.22 times the sum of their covalent radii plus 0.1 Å, and hollows of different stacking aren't told apart. Wavenumbers are with the slab held still, so by the reduced mass the stretch of a bond to one of its atoms is too low, by up to about half where that atom is much the lighter. The layer is held still too, so the stretch of a heavy atom's bond to one of its light atoms can be several times too low. The layer's copies are spectators, and whatever the equation names is added to them. Every structure has that same count, which stay whole on the slab but are arranged anew, and its energy is taken against the layer alone, as its own search arranged it, which needn't be the lowest way. What is added can squeeze the spectators into the rest of a small cell, which can cost more than on a wide face at this coverage. Only a metal atom that is added, bare or in a complex, may bond to spectators, and not if one of its ligands is their like. Any other bond to one counts as another species, and so as another step. Whether such a layer would form, or last at a process's temperature, isn't tested here.", "the_layer_alone_in_rev-vdW-DF2": {"copies_by_their_bonds": {"C to 3 Ru and 2 Si": 3, "C to 2 Ru and 2 Si": 1, "C to 1 Ru and 2 Si": 1, "C to 2 Ru and 1 Si": 1}, "it_rebuilds_the_face": "It moves atoms of the slab by up to about 1.7 Å."}, "known_errors": ["Against 9 binding energies of H, O and small molecules on Ru, Rh and Ir, derived from measurements, the mean absolute error was 0.33 eV (29% of the mean size) in rev-vdW-DF2, 0.49 (43%) in r²SCAN+rVV10, 0.33 (29%) in optB88-vdW and 0.29 (25%) in RPBE. In rev-vdW-DF2, all of them were too strong. RPBE's error is mostly that of NH₃ and two alkanes, which it binds too weakly or not at all. In rev-vdW-DF2, 7 differences between them of over 0.2 eV (0.61 on average) were 25% off, and 100% had the right sign. So rev-vdW-DF2 missed our pass mark (0.2 eV and 25%, with differences under 50% off and 85% right in sign). Trends between faces are barely tested. No measured case had a halogen, a precursor or a large ligand, or was on Mo or a compound.", "No measured case had B, Si, P, a bare cluster or a C–C scission, and the error in an energy of formation grows with each atom.", "That check is of clean faces. Among spectators only two values were checked, water's binding among O on Ru and CO's barrier to burning among O on Rh (with 0.44 of a layer, against the measured 0.5), and the mean absolute error was 0.18 eV (20% of the mean size) in rev-vdW-DF2, 0.33 (37%) in r²SCAN+rVV10, 0.18 (21%) in optB88-vdW and 0.27 (30%) in RPBE. These are too few for a pass.", "A lower arrangement may exist. A fragment that is no step's reactant has seldom had such a start.", "Of 161 random states and tops on covered faces, a search twice as long from another seed found one lower by over 0.1 eV for 29 (18%), by 1.12 eV at most, and only a higher one for 25. It found one for 1 of the 2 that had none.", "In 14 random cases with no spin in the narrower cells, VASP's r²SCAN+rVV10 gave the saddles' heights over their two ends within 0.008 eV of this program's on average (1.0% of their mean size), and 0.04 eV at worst."], "search": "The learned potential PET-MAD relaxed 128 starts, and then 64 changes to the lowest. Some were set aside, as it bonded to a spectator (85 starts); one of the slab's atoms left its site (7 starts). Another learned potential relaxed the lowest again. DFT relaxed 5 of the proposed structures.", "reaction": "SiH4(g) → Si* + 2 H2(g)", "its_energy_eV": {"covered": {"rev-vdW-DF2": 0.13, "r²SCAN+rVV10": 0.42, "optB88-vdW": 0.18, "RPBE": 0.4, "range": "0.29 eV, 103% of their mean size (0.29 eV without RPBE)", "signs": "agree"}, "clean": {"rev-vdW-DF2": -0.08, "r²SCAN+rVV10": 0.08, "optB88-vdW": 0.05, "RPBE": 0.26}}, "rise_from_the_clean_face_eV": {"rev-vdW-DF2": 0.22, "r²SCAN+rVV10": 0.34, "optB88-vdW": 0.13, "RPBE": 0.13, "range": "0.21 eV, 102% of their mean size (0.21 eV without RPBE)", "signs": "agree"}, "in_rev-vdW-DF2": {"bonded": "Si to 2 Ru and 2 Si", "bonded_on_the_clean_face": "Si to 2 Ru and 2 Si", "bonds_to_the_slab_Å": {"Si1–Si(s)": [2.3, 2.35], "Si1–Ru(s)": [2.83, 2.92]}, "bader_charge_e": 0.15, "work_function_eV": {"the_layer_alone": 4.99, "with_it": 4.99}, "wavenumbers_cm-1": "75 269 303", "to_the_nearest_spectators_Å": ["Si1–C(l) 3.17", "Si1–C(l) 4.05", "Si1–C(l) 4.89"], "structure_Å": "Si1 0.00 0.00 0.98; Si(s) -1.66 1.05 -0.23; Si(s) 1.12 -1.24 -0.68; Ru(s) -1.32 -0.93 -1.46; Ru(s) 0.31 1.39 -1.47; C(l) 2.06 0.19 -1.42; C(l) -3.06 2.21 -0.50; C(l) 4.24 2.27 0.05"}, "notes_on_the_results": {"doubts": ["Si*, with the layer, moves an atom of the slab by about 1.41 Å, so it doesn't simply lie on the face as that was cut."]}, "run_times": ["a search for a fragment's layers with the learned potential PET-MAD (80 atoms): 1,987 s on 16 vCPUs (AMD EPYC).", "anneals by molecular dynamics, and relaxations with a learned potential, and not DFT (70 atoms): 139 s on one shared H100.", "relaxations with a learned potential, and not DFT, 2 runs (70 to 71 atoms): 1 to 2 s each on one shared H100.", "rev-vdW-DF2 relaxation of a slab in our DFT code, 10 runs (70 to 71 atoms): 50 to 157 s each on 16 vCPUs (AMD EPYC, Intel Xeon).", "rev-vdW-DF2 single point on a slab in our DFT code, with a search for lower electronic states, 3 runs (70 to 71 atoms): 33 to 520 s each on 16 vCPUs (AMD EPYC, Intel Xeon).", "a search for a fragment's poses with the learned potential PET-MAD (65 atoms): 58 s on 16 vCPUs (AMD EPYC).", "a search for a fragment's poses among spectators with the learned potential PET-MAD (71 atoms): 289 s on 16 vCPUs (AMD EPYC).", "r²SCAN+rVV10 single point on a slab in our DFT code, with a search for lower electronic states, 2 runs (70 to 71 atoms): 86 to 122 s each on 16 vCPUs (AMD EPYC).", "optB88-vdW single point on a slab in our DFT code, with a search for lower electronic states, 2 runs (70 to 71 atoms): 32 to 44 s each on 16 vCPUs (AMD EPYC).", "RPBE single point on a slab in our DFT code, with a search for lower electronic states, 2 runs (70 to 71 atoms): 24 to 26 s each on 16 vCPUs (AMD EPYC).", "rev-vdW-DF2 force constants of an adsorbate by finite differences in our DFT code (71 atoms): 50 s on 16 vCPUs (AMD EPYC)."]}